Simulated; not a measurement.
{"material": "amorphous SiO₂/largely crystalline HfO₂ with an oxide layer of 75% Pr and 25% Gd", "family": "dipole layers between amorphous silica and largely crystalline hafnia", "design": {"dopant": "Pr", "codopant": "Gd", "share": 25}, "added_cations_1e14_per_cm2": {"Gd": 1.81, "Pr": 5.44}, "method": "Learned potentials made this structure. NEP89 quenched the two films, and PET-MAD relaxed them, and then, with every mass set to 25 u, melted the middle of the stack at 5000 K, held it at 3200 K for 4.5 ps, cooled it to 1400 K in 9 ps and then to 100 K, and relaxed it. r²SCAN in VASP at 420 eV (PAW, Γ point, dipole correction) then relaxed it for up to 12 steps, towards 0.12 eV/Å. Atoms tagged 0 stayed where the potentials put them, and those tagged 2 moved as one body. A threshold shift is the vacuum step of a blank, which is the same stack with a layer of HfO₂, less this stack's. The learned potential is poor for open 4f shells, so it melted Y in place of Gd, and only the DFT relaxation tells the two apart. There Gd is trivalent, with its 4f electrons held in the core, so their levels are left out of the gap. The learned potential is poor for open 4f shells, so it melted La in place of Pr, and only the DFT relaxation tells the two apart. There Pr is trivalent, with its 4f electrons held in the core, so their levels are left out of the gap. Our DFT code has no PAW file of Eu, Gd or Yb with 4f in the core, so VASP calculated these cells. The undoped ones are our DFT code's.", "check_against_measurements": "This method missed its check: for six elements, differences between mean shifts were 0.32 V off, where 0.25 was allowed and predicting no change gives 0.44. That supports a large change's direction, and not its size. The other quantities are unchecked. Measured with Gd alone, in other stacks: about −0.35 V from a cap of unknown dose, though +0.11 V without the gate's silicon overlayer (Caraveo-Frescas et al., Applied Physics Letters, 2012). No measured shift was compared for Pr.", "limits": "There is no silicon channel, gate metal or fixed charge, and the layer was put at the interface by hand. The potentials have no explicit long-range electrostatics. PET-MAD's energies favour large dipoles more than r²SCAN's do, so it probably exaggerates differences between layers. The slab's free faces can set its gap. The melt's height is fixed by an assumed volume for each oxide, which the added thickness mostly repeats.", "note": "This is one small glass. Its step scatters from glass to glass by 0.6 to 1.2 V, depending on the layer, so only the mean of many is a prediction. A state's shares are of its weight inside VASP's PAW spheres, and another division would give other shares.", "caution": "Some of these results are doubtful; see the notes after them.", "zero_of_the_shifts": "The blank only adds HfO₂ to HfO₂, which should shift nothing, yet its vacuum step lies 0.26 ± 0.05 V from that of the stack with no layer, for an unknown cause. So the zero of these shifts is unsure by about that much, and those from the blank were mostly more negative than the measured ones.", "threshold_shift_of_all_cells_V": {"mean": -0.551, "standard_error": 0.065, "cells": 128, "mean_from_the_stack_with_no_layer": -0.287}, "r2SCAN": {"vacuum_step_hafnia_less_silica_eV": -0.209, "slab_gap_eV": 3.881, "highest_filled_state_shares": {"O": 0.9, "Si": 0.0, "Hf": 0.03, "Gd": 0.05, "Pr": 0.02}, "lowest_empty_state_shares": {"O": 0.53, "Si": 0.28, "Hf": 0.01, "Gd": 0.0, "Pr": 0.18}, "threshold_shift_V": -0.789, "largest_force_left_eV_per_angstrom": 0.408, "dopants": {"Gd": {"effective_coordination_number": 6.57, "oxygen_bond_angstrom": 2.33, "share_of_its_oxygens_on_Si": 0.14, "share_of_its_oxygens_on_Hf": 0.79}, "Pr": {"effective_coordination_number": 5.02, "oxygen_bond_angstrom": 2.378, "share_of_its_oxygens_on_Si": 0.7, "share_of_its_oxygens_on_Hf": 0.37}}, "Si_O_Si_bridges": 39, "oxygens_on_one_Si": 18, "O_O_bonds": 0}, "structure_from_the_learned_potentials": {"cell_angstrom": [10.5, 10.5, 30.0], "elements": "O O Si Si Si Si O Si O O O Si O O O O O O O O Si Si Si Si O O O O O O O Si O O O O O O Si O Si O O O Si Si Si Si O O Si Si Si O O O Si O O O O O O Si Si Si O O O O O O Hf O O O Hf O Hf O O Hf Hf O Hf O O O O Hf O Hf Hf O O O O O O O O O O O O O O O O Hf O O Hf Hf O Hf O O O O Hf Hf Hf O Hf Hf Hf Hf O O O O O O Hf O O O O Hf Hf O O Hf O O O Gd O Pr O O Pr Pr O O Pr Gd O Pr O O Pr O", "tags": "01000011111001110101001001000010001001101101101111101111101100010011000011211122222122212221112211222121211111121222211212121221121122211211212111111111111111111111", "positions_angstrom": [[1.488, 1.186, 7.251], [3.34, 1.453, 9.992], [5.208, 3.607, 6.595], [2.001, 6.512, 8.816], [0.108, 1.765, 7.945], [2.524, 10.424, 7.025], [3.598, 0.309, 13.105], [2.816, 0.474, 14.535], [2.189, 3.419, 11.034], [0.449, 4.796, 13.688], [1.42, 10.161, 14.453], [10.142, 4.735, 8.245], [2.964, 9.984, 8.544], [9.912, 8.982, 10.444], [4.535, 9.769, 10.729], [3.89, 10.457, 15.676], [0.076, 7.246, 5.451], [1.272, 0.952, 11.759], [6.92, 10.474, 6.463], [6.018, 5.168, 17.108], [5.449, 0.636, 6.797], [6.545, 5.991, 6.736], [2.255, 7.059, 11.86], [3.738, 6.014, 6.46], [5.057, 3.62, 8.211], [6.856, 4.629, 10.52], [7.717, 6.801, 5.98], [5.443, 2.107, 6.118], [2.614, 6.814, 5.627], [1.752, 9.341, 6.093], [2.258, 7.165, 10.255], [5.653, 4.68, 9.274], [9.348, 0.839, 7.436], [1.266, 7.563, 7.82], [8.425, 9.834, 13.547], [9.539, 5.99, 7.425], [3.376, 6.123, 8.045], [6.769, 1.157, 12.565], [8.302, 5.566, 10.54], [9.103, 8.836, 6.566], [5.551, 4.735, 15.622], [0.57, 1.87, 9.496], [10.342, 3.314, 7.465], [5.908, 8.411, 16.735], [10.086, 6.054, 13.245], [9.23, 7.217, 6.38], [3.483, 4.285, 11.47], [7.114, 10.07, 12.642], [4.37, 4.89, 10.247], [9.17, 4.624, 9.543], [1.838, 1.858, 10.582], [4.172, 0.146, 9.422], [7.586, 1.651, 17.502], [8.916, 5.553, 12.07], [8.091, 7.098, 10.086], [1.857, 9.068, 17.072], [4.26, 9.545, 12.322], [7.96, 9.428, 8.66], [2.499, 1.93, 15.289], [7.418, 9.452, 11.158], [6.523, 4.466, 6.169], [3.907, 4.44, 6.032], [3.986, 0.092, 6.277], [8.384, 8.741, 10.075], [1.427, 7.761, 6.203], [8.323, 10.082, 7.234], [4.383, 3.593, 12.599], [2.888, 5.624, 12.276], [5.176, 6.732, 6.27], [1.083, 5.178, 8.856], [6.45, 5.825, 8.387], [5.37, 0.556, 8.417], [0.482, 1.72, 20.345], [5.676, 5.54, 20.872], [7.531, 4.154, 22.726], [3.877, 8.252, 18.679], [9.384, 4.499, 18.952], [9.483, 5.496, 20.775], [7.532, 7.935, 24.105], [0.536, 6.688, 22.524], [4.031, 4.16, 22.736], [5.782, 5.271, 23.01], [4.03, 7.938, 24.111], [2.066, 6.155, 16.056], [5.782, 0.027, 23.018], [0.532, 4.159, 22.736], [9.281, 1.389, 24.498], [5.749, 2.837, 20.323], [2.28, 1.394, 24.505], [4.031, 2.69, 24.129], [5.782, 1.391, 24.496], [0.566, 6.916, 20.512], [7.521, 1.716, 20.459], [0.574, 3.164, 18.767], [2.282, 9.086, 24.542], [2.281, 3.839, 24.549], [6.851, 4.624, 14.667], [3.807, 0.442, 18.595], [9.278, 3.834, 24.547], [0.534, 9.413, 22.726], [4.024, 1.441, 22.543], [9.252, 0.293, 20.856], [2.28, 6.644, 24.489], [3.966, 5.526, 18.95], [7.53, 1.436, 22.54], [2.329, 2.802, 20.607], [9.46, 6.941, 14.43], [9.212, 2.826, 20.462], [0.453, 0.347, 18.816], [9.286, 9.395, 19.218], [7.676, 8.232, 18.817], [4.019, 6.689, 22.525], [2.243, 9.444, 19.074], [0.533, 7.936, 24.11], [5.784, 9.082, 24.537], [2.282, 0.032, 23.023], [7.532, 9.409, 22.719], [5.76, 0.361, 20.768], [9.442, 8.948, 17.009], [4.03, 9.414, 22.726], [4.038, 6.977, 20.408], [0.531, 2.689, 24.13], [4.025, 1.587, 20.338], [9.283, 6.639, 24.478], [2.293, 4.288, 19.254], [9.281, 5.27, 23.01], [2.281, 5.276, 23.014], [5.752, 4.463, 19.048], [6.063, 1.25, 17.099], [5.784, 3.836, 24.548], [7.506, 5.434, 19.221], [2.304, 0.292, 20.785], [5.78, 6.642, 24.476], [0.533, 1.441, 22.543], [7.531, 2.687, 24.126], [2.262, 5.502, 20.91], [7.8, 0.498, 18.737], [9.28, 9.08, 24.535], [0.476, 8.265, 19.003], [7.479, 6.995, 20.466], [9.283, 0.026, 23.019], [4.734, 3.302, 15.679], [7.53, 6.683, 22.522], [4.16, 1.698, 16.799], [3.853, 3.013, 18.43], [7.572, 3.01, 18.44], [3.16, 8.29, 12.466], [5.796, 9.438, 18.69], [9.261, 8.053, 20.775], [7.71, 7.119, 16.236], [9.244, 5.691, 17.302], [8.723, 1.605, 16.426], [2.515, 4.465, 14.612], [6.651, 3.316, 12.836], [5.75, 8.059, 20.501], [0.732, 7.136, 12.464], [0.015, 9.692, 12.486], [0.435, 7.114, 17.002], [5.688, 9.249, 13.041], [0.108, 0.263, 16.352], [2.312, 8.073, 20.663], [4.526, 5.837, 15.019], [3.784, 7.908, 16.151], [0.793, 5.69, 18.841]]}, "structure_after_r2SCAN": {"cell_angstrom": [10.5, 10.5, 30.0], "elements": "O O Si Si Si Si O Si O O O Si O O O O O O O O Si Si Si Si O O O O O O O Si O O O O O O Si O Si O O O Si Si Si Si O O Si Si Si O O O Si O O O O O O Si Si Si O O O O O O Hf O O O Hf O Hf O O Hf Hf O Hf O O O O Hf O Hf Hf O O O O O O O O O O O O O O O O Hf O O Hf Hf O Hf O O O O Hf Hf Hf O Hf Hf Hf Hf O O O O O O Hf O O O O Hf Hf O O Hf O O O Gd O Pr O O Pr Pr O O Pr Gd O Pr O O Pr O", "tags": "01000011111001110101001001000010001001101101101111101111101100010011000011211122222122212221112211222121211111121222211212121221121122211211212111111111111111111111", "positions_angstrom": [[1.488, 1.186, 7.251], [3.343, 1.421, 10.018], [5.208, 3.607, 6.595], [2.001, 6.512, 8.816], [0.108, 1.765, 7.945], [2.524, 10.424, 7.025], [3.578, -0.013, 12.992], [2.597, -0.136, 14.315], [2.176, 3.407, 10.937], [0.401, 4.361, 13.316], [1.218, 9.583, 14.04], [10.142, 4.735, 8.245], [2.964, 9.984, 8.544], [10.118, 8.68, 10.048], [4.609, 9.68, 10.643], [3.52, 9.654, 15.463], [0.076, 7.246, 5.451], [1.272, 0.969, 11.767], [6.92, 10.474, 6.463], [5.657, 4.494, 16.985], [5.449, 0.636, 6.797], [6.545, 5.991, 6.736], [2.309, 6.88, 11.885], [3.738, 6.014, 6.46], [5.057, 3.62, 8.211], [6.852, 4.569, 10.487], [7.717, 6.801, 5.98], [5.443, 2.107, 6.118], [2.614, 6.814, 5.627], [1.752, 9.341, 6.093], [2.268, 7.084, 10.283], [5.653, 4.68, 9.274], [9.348, 0.839, 7.436], [1.266, 7.563, 7.82], [8.634, 9.594, 13.647], [9.539, 5.99, 7.425], [3.376, 6.123, 8.045], [7.036, 0.983, 12.595], [8.277, 5.524, 10.504], [9.103, 8.836, 6.566], [5.275, 4.037, 15.493], [0.555, 1.827, 9.497], [10.342, 3.314, 7.465], [5.528, 7.583, 16.403], [10.146, 5.752, 13.161], [9.23, 7.217, 6.38], [3.518, 4.194, 11.391], [7.343, 9.914, 12.703], [4.371, 4.927, 10.218], [9.153, 4.589, 9.517], [1.832, 1.847, 10.568], [4.172, 0.146, 9.422], [7.234, 0.749, 17.222], [8.874, 5.509, 12.017], [8.04, 7.048, 10.028], [1.407, 8.172, 16.681], [4.406, 9.316, 12.233], [7.96, 9.428, 8.66], [2.308, 1.296, 15.071], [7.947, 9.405, 11.242], [6.523, 4.466, 6.169], [3.907, 4.44, 6.032], [3.986, 0.092, 6.277], [8.534, 8.618, 9.942], [1.427, 7.761, 6.203], [8.323, 10.082, 7.234], [4.437, 3.316, 12.36], [2.911, 5.435, 12.29], [5.176, 6.732, 6.27], [1.083, 5.178, 8.856], [6.45, 5.825, 8.387], [5.37, 0.556, 8.417], [0.091, 0.759, 19.996], [5.264, 4.612, 20.57], [7.138, 3.191, 22.383], [3.441, 7.346, 18.318], [9.006, 3.541, 18.682], [9.136, 4.537, 20.49], [7.139, 6.972, 23.762], [0.144, 5.725, 22.181], [3.639, 3.196, 22.393], [5.389, 4.307, 22.666], [3.637, 6.974, 23.768], [1.843, 5.166, 15.938], [5.389, -0.937, 22.675], [0.139, 3.195, 22.392], [8.888, 0.426, 24.155], [5.362, 1.894, 20.068], [1.888, 0.43, 24.162], [3.638, 1.726, 23.786], [5.389, 0.428, 24.153], [0.167, 5.979, 20.184], [7.126, 0.784, 20.15], [0.197, 2.224, 18.492], [1.889, 8.123, 24.199], [1.889, 2.875, 24.206], [6.683, 4.122, 14.643], [3.412, -0.431, 18.274], [8.885, 2.871, 24.204], [0.142, 8.449, 22.383], [3.631, 0.477, 22.199], [8.873, -0.669, 20.531], [1.887, 5.68, 24.146], [3.56, 4.589, 18.682], [7.137, 0.473, 22.197], [1.948, 1.851, 20.293], [9.532, 6.395, 14.503], [8.821, 1.854, 20.144], [0.032, -0.592, 18.441], [8.896, 8.455, 18.892], [7.271, 7.261, 18.503], [3.627, 5.725, 22.182], [1.804, 8.533, 18.708], [0.141, 6.973, 23.767], [5.391, 8.119, 24.194], [1.889, -0.931, 22.68], [7.139, 8.446, 22.376], [5.369, -0.581, 20.453], [8.954, 8.011, 16.774], [3.637, 8.45, 22.383], [3.616, 6.055, 20.081], [0.139, 1.726, 23.787], [3.633, 0.665, 20.042], [8.89, 5.676, 24.134], [1.901, 3.364, 18.97], [8.889, 4.306, 22.666], [1.888, 4.313, 22.671], [5.363, 3.54, 18.814], [5.729, 0.341, 16.766], [5.392, 2.872, 24.205], [7.153, 4.434, 19.038], [1.89, -0.657, 20.433], [5.387, 5.678, 24.133], [0.14, 0.478, 22.2], [7.139, 1.724, 23.783], [1.859, 4.567, 20.599], [7.424, -0.426, 18.431], [8.888, 8.116, 24.192], [0.084, 7.335, 18.674], [7.079, 6.055, 20.153], [8.89, -0.937, 22.676], [4.54, 2.578, 15.519], [7.137, 5.719, 22.179], [3.87, 0.9, 16.581], [3.542, 2.119, 18.197], [7.138, 2.091, 18.168], [3.383, 8.004, 12.422], [5.398, 8.546, 18.378], [8.864, 7.094, 20.432], [7.338, 6.252, 16.12], [8.851, 4.706, 17.046], [8.414, 0.768, 16.193], [2.366, 3.707, 14.343], [6.697, 3.162, 12.638], [5.333, 7.102, 20.155], [0.772, 6.949, 12.493], [-0.02, 9.617, 12.084], [0.069, 6.133, 16.649], [5.899, 9.092, 12.864], [-0.447, -0.806, 15.855], [1.906, 7.148, 20.306], [4.269, 5.093, 14.785], [3.407, 7.094, 15.89], [0.404, 4.739, 18.55]]}, "notes_on_the_results": {"known_limit": "Where our DFT code holds a lanthanide's 4f shell in the core, it uses pslibrary's PAW files with an added f projector. That projector was set by agreement with VASP, so a repeat in VASP isn't wholly independent. "}, "run_times": ["melt and quench of 2 cells with the learned potential PET-MAD, 64 runs (164 atoms): 1,934 to 5,823 s each on 4 vCPUs (AMD EPYC, Intel Xeon).", "r²SCAN relaxation in VASP, 128 runs (164 atoms): 898 to 4,539 s each on 16 vCPUs (AMD EPYC, Intel Xeon).", "HSE06 single point in VASP, 4 runs (164 atoms): 1,324 to 2,390 s each on 16 vCPUs (AMD EPYC, Intel Xeon)."]}